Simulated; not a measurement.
{"material": "RuZn₃ on GaN(0001)", "family": "contacts to nitride semiconductors", "design": {"semiconductor": "GaN", "face": "(0001)", "contact": "RuZn3"}, "name": "RuZn₃ on GaN(0001)", "semiconductor": "GaN", "semiconductor_face": "(0001)", "contact": "RuZn3", "contact_structure": "relaxed from COD 7007706", "contact_space_group": "I4/mmm", "spin": "none, so any magnetic order is left out", "terminating_element": null, "segregated_element": null, "method": "Periodic cells of alternating semiconductor and contact, each with two interfaces and its own orientation of the contact, which takes the strain. The learned potential PET-MAD chose each cell's endings and arrangement. Our DFT code then relaxed all but the semiconductor's middle in r²SCAN (PAW, 480 eV). A barrier joins r²SCAN's Fermi level to the bulk's HSE06 band edges through the electrostatic potential in that middle, with spin–orbit coupling in the valence edge. It is the named face's, and the interface energy is the mean of that face's and the opposite one's. The interface energy is against the bulk semiconductor and the strained contact, whose strain energy is the learned potential's, at the chemical potentials given, which are in the middle of any range that is left free, and against the pure element for any added atoms. That with no reservoir has each cell at the potentials that favour it least, of those that the two crystals allow. A relaxation has settled once its forces are under 0.12 eV/Å and the next step promises under 0.03 eV, or once they are under 0.35 eV/Å and two steps have gained under 0.03 eV.", "check_against_measurements": {"summary": "This method failed its comparison with measurements on such contacts. Against published electron barriers of 13 contacts on GaN and AlN, it was 1.16 eV off (root mean square), though studies of n-type and p-type layers differ by more than that among themselves. Within one study, the difference between two contacts was 1.00 eV off, which is worse than the 0.42 eV of predicting none. AlGaN₂, BN, most compounds and interface energies are unchecked. That comparison came before the search was made to favour stoichiometric faces, and a rerun of most of its cases was still worse than predicting none. The calculated gaps of GaN and AlN are 3.15 and 5.61 eV, against a measured 3.43 (Liu et al., MRS Proceedings) and 6.02 (Physical Review B 82, 075208, 2010). So these values are this method's, and aren't known to be a real contact's.", "properties": {}}, "notes": ["with one cell, the barrier is that of the arrangement found, and another search could give a different one", "on this polar face the barrier is rough, as the potential's slope in the semiconductor's middle is followed in a straight line to the face", "every interface is clean and at 0 K; the search lets the outer 3 to 4 Å of each crystal mix, which for a reactive metal can take up most or all of the contact, as that may be only 11 Å thick", "the search is short and can miss the lowest arrangement, and the barriers have no image lowering or band bending", "the k-mesh is shifted to leave out the zone's centre, so states at a band's very edge aren't sampled; a negative barrier means that the Fermi level lies in the band, and its size is rough", "VASP supplied the band edges' small steps from the k-mesh to the true extrema, and the spin–orbit shift", "in choosing the cells, any more or less N than a stoichiometric face has was priced at whichever end of the semiconductor's range of chemical potentials favours it least", "the search could add or remove outer atoms, so the element that meets the contact needn't be the one that usually ends this face"], "electron_barrier_eV": 1.4, "hole_barrier_eV": 1.75, "hse06_band_gap_eV": 3.15, "interface_energy_J_per_m2": 1.19, "interface_energy_with_no_reservoir_J_per_m2": 1.29, "values_are": "means over the cells", "cells_without_a_result": 0, "barrier_standard_error_eV": 0.27, "barrier_standard_error_is": "from the 0.27 eV by which such a contact's cells usually scatter", "chemical_potentials_against_the_elements_eV": {"Ga": -0.65, "N": -0.65, "Ru": -0.34, "Zn": -0.11}, "cells": [{"contact_face": "(001)", "contact_strains_percent": [4.3, 0.4], "area_angstrom2": 44.0, "formula": "Ga45N45Ru12Zn41", "electron_barrier_eV": 1.4, "hole_barrier_eV": 1.75, "interface_energy_J_per_m2": 1.19, "rough_electron_barrier_at_the_opposite_face_eV": 1.71, "k_mesh": [6, 4, 1], "largest_force_eV_per_angstrom": 0.082, "relaxation_settled": true, "thickest_mixed_layer_angstrom": 0.0, "contact_atoms": 53, "contact_atoms_over_3.6_angstrom_from_the_semiconductors": 42, "structure_from_the_learned_potential": {"lattice_angstrom": [[0.0, 5.523, 0.0], [-7.971, -2.761, 0.0], [1.88, 1.584, 40.657]], "species": ["Ru", "Ru", "Ru", "Zn", "Zn", "Zn", "Zn", "Zn", "Zn", "Zn", "Zn", "N", "N", "N", "N", "N", "Ga", "Ga", "Ga", "Ga", "Ga", "N", "N", "N", "N", "N", "Ga", "Ga", "Ga", "Ga", "Ga", "N", "N", "N", "N", "N", "Ga", "Ga", "Ga", "Ga", "Ga", "N", "N", "N", "N", "N", "Ga", "Ga", "Ga", "Ga", "Ga", "N", "N", "N", "N", "N", "Ga", "Ga", "Ga", "Ga", "Ga", "N", "N", "N", "N", "N", "Ga", "Ga", "Ga", "Ga", "Ga", "N", "N", "N", "N", "N", "Ga", "Ga", "Ga", "Ga", "Ga", "N", "N", "N", "N", "N", "Ga", "Ga", "Ga", "Ga", "Ga", "N", "N", "N", "N", "N", "Ga", "Ga", "Ga", "Ga", "Ga", "Zn", "Zn", "Zn", "Zn", "Zn", "Zn", "Zn", "Zn", "Zn", "Ru", "Ru", "Ru", "Zn", "Zn", "Zn", "Zn", "Zn", "Zn", "Ru", "Ru", "Ru", "Zn", "Zn", "Zn", "Zn", "Zn", "Zn", "Zn", "Zn", "Zn", "Zn", "Zn", "Zn", "Ru", "Ru", "Ru", "Zn", "Zn", "Zn", "Zn", "Zn", "Zn"], "cartesian_positions_angstrom": [[-5.928, 1.593, -14.622], [-0.419, 1.604, -14.618], [-3.18, 3.908, -14.59], [-5.765, -1.236, -14.439], [-0.591, 4.292, -14.438], [-3.176, 1.256, -14.39], [-4.691, 2.644, -12.648], [-1.675, 2.659, -12.65], [-6.692, 0.269, -12.609], [-7.652, -2.483, -12.605], [-3.185, -0.436, -12.483], [-4.773, 2.76, -10.694], [-1.595, 2.761, -10.694], [-6.4, 0.006, -10.692], [-7.94, 2.767, -10.69], [-3.185, -0.001, -10.64], [-4.808, -0.923, -10.06], [-1.561, 4.6, -10.06], [-3.184, 1.848, -10.052], [-6.358, 1.843, -10.041], [-0.009, 1.844, -10.04], [-4.789, -0.92, -8.107], [-1.583, 4.603, -8.106], [-3.185, 1.842, -8.101], [-0.001, 1.842, -8.093], [-6.37, 1.841, -8.093], [-3.186, -0.002, -7.474], [-7.966, 2.762, -7.458], [-6.376, 0.001, -7.458], [-4.778, 2.764, -7.46], [-1.594, 2.764, -7.459], [-6.375, 0.0, -5.507], [-3.187, 0.0, -5.516], [-4.782, 2.762, -5.508], [0.001, 0.0, -5.507], [-1.593, 2.761, -5.508], [0.002, 1.842, -4.869], [-4.779, -0.92, -4.87], [-6.375, 1.842, -4.869], [-1.594, 4.603, -4.87], [-3.187, 1.841, -4.871], [0.0, 1.841, -2.917], [-4.783, -0.92, -2.917], [-6.377, 1.841, -2.917], [-1.594, 4.602, -2.917], [-3.188, 1.841, -2.917], [-6.377, 0.0, -2.277], [-3.188, 0.0, -2.277], [-4.783, 2.761, -2.277], [0.0, 0.0, -2.277], [-1.594, 2.761, -2.277], [-6.377, 0.0, -0.32], [-3.188, 0.0, -0.32], [-4.783, 2.761, -0.32], [0.0, 0.0, -0.32], [-1.594, 2.761, -0.32], [0.0, 1.841, 0.32], [-4.783, -0.92, 0.32], [-6.377, 1.841, 0.32], [-1.594, 4.602, 0.32], [-3.188, 1.841, 0.32], [0.0, 1.841, 2.277], [-4.783, -0.92, 2.277], [-6.377, 1.841, 2.277], [-1.594, 4.602, 2.277], [-3.188, 1.841, 2.277], [-6.377, 0.0, 2.917], [-3.188, 0.0, 2.917], [-4.783, 2.761, 2.917], [0.0, 0.0, 2.917], [-1.594, 2.761, 2.917], [-6.379, -0.002, 4.873], [-3.189, 0.0, 4.873], [-4.784, 2.76, 4.873], [-0.003, -0.0, 4.872], [-1.597, 2.762, 4.873], [-0.004, 1.841, 5.507], [-4.782, -0.921, 5.506], [-6.379, 1.841, 5.504], [-1.596, 4.602, 5.51], [-3.189, 1.84, 5.51], [-6.38, 1.841, 7.458], [-4.783, -0.922, 7.462], [-0.007, 1.839, 7.462], [-3.191, 1.839, 7.467], [-1.599, 4.604, 7.468], [-6.38, -0.002, 8.086], [-4.787, 2.759, 8.096], [-0.002, -0.002, 8.097], [-1.598, 2.764, 8.105], [-3.192, 0.001, 8.108], [-6.384, -0.012, 10.029], [-4.798, 2.752, 10.051], [-1.601, 2.766, 10.059], [-7.97, 2.755, 10.054], [-3.197, 0.002, 10.069], [-0.005, 1.84, 10.714], [-4.791, -0.931, 10.718], [-6.388, 1.808, 10.723], [-3.203, 1.848, 10.736], [-1.59, 4.603, 10.748], [-7.956, 1.626, 13.106], [-5.316, 1.608, 13.146], [-2.588, 4.442, 13.157], [-2.656, 1.697, 13.204], [-5.258, -1.125, 13.204], [-7.935, -1.091, 13.214], [-1.296, 0.27, 14.982], [-3.956, 3.037, 14.995], [-6.615, 0.279, 15.008], [-6.613, 3.049, 15.125], [-3.958, 0.278, 15.138], [-1.292, 3.016, 15.155], [-2.623, 4.42, 16.886], [-7.936, -1.112, 16.9], [-5.282, 1.656, 16.893], [-2.628, 1.652, 16.897], [-7.938, 1.658, 16.891], [-5.282, -1.113, 16.894], [-3.954, 0.268, 18.634], [-1.296, 3.042, 18.632], [-6.609, 3.026, 18.637], [-1.298, 0.275, 18.812], [-6.613, 0.27, 18.817], [-3.953, 3.034, 18.818], [-2.622, 1.654, 20.586], [-7.949, 1.658, 20.597], [-5.28, -1.111, 20.591], [-2.618, 4.421, 20.597], [-7.946, -1.106, 20.587], [-5.287, 1.65, 20.592], [-3.949, 0.279, 22.36], [-1.298, 3.016, 22.373], [-6.619, 3.04, 22.361], [-1.297, 0.296, 22.581], [-6.618, 0.256, 22.537], [-3.947, 3.021, 22.535], [-5.292, -1.058, 24.26], [-2.623, 1.639, 24.371], [-7.928, 1.611, 24.242], [-5.269, 1.702, 24.257], [-2.633, 4.369, 24.242], [-7.939, -1.122, 24.374]]}, "structure_relaxed_in_r2scan": {"lattice_angstrom": [[0.0, 5.523, 0.0], [-7.971, -2.761, 0.0], [1.881, 1.6, 40.733]], "species": ["Ru", "Ru", "Ru", "Zn", "Zn", "Zn", "Zn", "Zn", "Zn", "Zn", "Zn", "N", "N", "N", "N", "N", "Ga", "Ga", "Ga", "Ga", "Ga", "N", "N", "N", "N", "N", "Ga", "Ga", "Ga", "Ga", "Ga", "N", "N", "N", "N", "N", "Ga", "Ga", "Ga", "Ga", "Ga", "N", "N", "N", "N", "N", "Ga", "Ga", "Ga", "Ga", "Ga", "N", "N", "N", "N", "N", "Ga", "Ga", "Ga", "Ga", "Ga", "N", "N", "N", "N", "N", "Ga", "Ga", "Ga", "Ga", "Ga", "N", "N", "N", "N", "N", "Ga", "Ga", "Ga", "Ga", "Ga", "N", "N", "N", "N", "N", "Ga", "Ga", "Ga", "Ga", "Ga", "N", "N", "N", "N", "N", "Ga", "Ga", "Ga", "Ga", "Ga", "Zn", "Zn", "Zn", "Zn", "Zn", "Zn", "Zn", "Zn", "Zn", "Ru", "Ru", "Ru", "Zn", "Zn", "Zn", "Zn", "Zn", "Zn", "Ru", "Ru", "Ru", "Zn", "Zn", "Zn", "Zn", "Zn", "Zn", "Zn", "Zn", "Zn", "Zn", "Zn", "Zn", "Ru", "Ru", "Ru", "Zn", "Zn", "Zn", "Zn", "Zn", "Zn"], "cartesian_positions_angstrom": [[-5.918, 1.571, -14.624], [-0.44, 1.558, -14.627], [-3.179, 3.932, -14.602], [-5.779, -1.246, -14.429], [-0.576, 4.271, -14.426], [-3.183, 1.26, -14.383], [-4.697, 2.646, -12.653], [-1.666, 2.646, -12.657], [-6.682, 0.299, -12.6], [-7.655, -2.459, -12.595], [-3.182, -0.483, -12.467], [-4.773, 2.766, -10.694], [-1.593, 2.766, -10.696], [-6.399, 0.009, -10.686], [-7.939, 2.771, -10.684], [-3.184, 0.003, -10.637], [-4.807, -0.918, -10.059], [-1.561, 4.603, -10.058], [-3.183, 1.855, -10.055], [-6.358, 1.847, -10.04], [-0.01, 1.848, -10.04], [-4.788, -0.918, -8.1], [-1.582, 4.604, -8.099], [-3.185, 1.846, -8.096], [-0.0, 1.844, -8.086], [-6.37, 1.844, -8.086], [-3.185, 0.001, -7.474], [-7.966, 2.764, -7.457], [-6.376, 0.003, -7.456], [-4.777, 2.765, -7.459], [-1.593, 2.765, -7.458], [-6.375, 0.002, -5.503], [-3.186, 0.0, -5.514], [-4.78, 2.764, -5.504], [0.002, 0.002, -5.503], [-1.593, 2.764, -5.504], [0.001, 1.843, -4.871], [-4.78, -0.918, -4.872], [-6.374, 1.843, -4.871], [-1.594, 4.604, -4.872], [-3.187, 1.84, -4.873], [0.0, 1.841, -2.917], [-4.783, -0.92, -2.917], [-6.377, 1.841, -2.917], [-1.594, 4.602, -2.917], [-3.188, 1.841, -2.917], [-6.377, 0.0, -2.277], [-3.188, 0.0, -2.277], [-4.783, 2.761, -2.277], [0.0, 0.0, -2.277], [-1.594, 2.761, -2.277], [-6.377, 0.0, -0.32], [-3.188, 0.0, -0.32], [-4.783, 2.761, -0.32], [0.0, 0.0, -0.32], [-1.594, 2.761, -0.32], [0.0, 1.841, 0.32], [-4.783, -0.92, 0.32], [-6.377, 1.841, 0.32], [-1.594, 4.602, 0.32], [-3.188, 1.841, 0.32], [0.0, 1.841, 2.277], [-4.783, -0.92, 2.277], [-6.377, 1.841, 2.277], [-1.594, 4.602, 2.277], [-3.188, 1.841, 2.277], [-6.377, 0.0, 2.917], [-3.188, 0.0, 2.917], [-4.783, 2.761, 2.917], [0.0, 0.0, 2.917], [-1.594, 2.761, 2.917], [-6.379, -0.005, 4.87], [-3.189, -0.002, 4.87], [-4.783, 2.757, 4.869], [-0.004, -0.004, 4.87], [-1.598, 2.76, 4.871], [-0.005, 1.836, 5.502], [-4.782, -0.924, 5.501], [-6.38, 1.837, 5.5], [-1.597, 4.599, 5.509], [-3.19, 1.837, 5.507], [-6.383, 1.831, 7.45], [-4.78, -0.931, 7.452], [-0.01, 1.831, 7.454], [-3.189, 1.832, 7.463], [-1.6, 4.596, 7.466], [-6.38, -0.016, 8.072], [-4.789, 2.75, 8.084], [-0.002, -0.009, 8.092], [-1.598, 2.756, 8.103], [-3.194, -0.006, 8.104], [-6.379, -0.042, 10.011], [-4.793, 2.73, 10.039], [-1.596, 2.755, 10.062], [-7.966, 2.74, 10.054], [-3.199, -0.013, 10.068], [-0.0, 1.824, 10.722], [-4.79, -0.958, 10.713], [-6.382, 1.777, 10.688], [-3.196, 1.833, 10.738], [-1.592, 4.594, 10.751], [-7.945, 1.649, 13.097], [-5.31, 1.631, 13.135], [-2.585, 4.46, 13.168], [-2.667, 1.713, 13.219], [-5.249, -1.101, 13.205], [-7.948, -1.073, 13.229], [-1.294, 0.303, 14.977], [-3.956, 3.056, 14.991], [-6.616, 0.274, 14.995], [-6.602, 3.014, 15.072], [-3.961, 0.298, 15.101], [-1.303, 3.077, 15.114], [-2.624, 4.436, 16.879], [-7.939, -1.101, 16.857], [-5.288, 1.663, 16.888], [-2.629, 1.668, 16.874], [-7.938, 1.672, 16.878], [-5.283, -1.107, 16.866], [-3.957, 0.271, 18.603], [-1.291, 3.035, 18.602], [-6.617, 3.063, 18.611], [-1.299, 0.28, 18.816], [-6.612, 0.286, 18.817], [-3.954, 3.038, 18.82], [-2.624, 1.658, 20.607], [-7.946, 1.661, 20.611], [-5.282, -1.105, 20.609], [-2.62, 4.419, 20.614], [-7.946, -1.098, 20.612], [-5.285, 1.654, 20.606], [-3.946, 0.283, 22.408], [-1.303, 3.029, 22.417], [-6.617, 3.041, 22.407], [-1.288, 0.309, 22.64], [-6.619, 0.261, 22.591], [-3.958, 3.023, 22.591], [-5.293, -1.056, 24.323], [-2.628, 1.65, 24.428], [-7.929, 1.617, 24.307], [-5.273, 1.704, 24.328], [-2.64, 4.383, 24.303], [-7.938, -1.114, 24.435]]}}], "notes_on_the_results": {"notes": ["the search could add or remove atoms at the chemical potentials given, as if from a reservoir, and the interface energy includes what that gained; had the two crystals been their only source, with pure elements left over, the same cells would give 1.29 J/m², or less if those elements reacted in turn"]}, "run_times": ["structure search with the learned potential PET-MAD (143 atoms): 549 s on 16 vCPUs (Intel Xeon).", "r²SCAN relaxation in our DFT code (143 atoms): 218 s on 16 vCPUs (Intel Xeon).", "r²SCAN single point in our DFT code (143 atoms): 2,375 s on 16 vCPUs (Intel Xeon)."]}